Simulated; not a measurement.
{"formula": "GaAlO3", "space_group": "R32", "property": "Seebeck coefficient against doping and temperature", "of": {"carriers": "electrons"}, "method": {"name": "Boltzmann equation at a constant relaxation time, on HSE06's bands with spin–orbit coupling, as our own script fitted them to its levels and r²SCAN's", "program": "The DFT code and BoltzTraP2 26.3.1"}, "notes": ["BoltzTraP2 interpolated the bands from 175 k-points that symmetry leaves distinct, and misses further points near the edges by about 1 meV.", "Each mass is that of one parabolic band with as many electrons and the same conductivity or Seebeck coefficient.", "The values without an axis are for grains of all orientations side by side.", "While one sign of carrier conducts, the coefficient depends on how the relaxation time changes with energy, and not on its length. The second set of values has scattering in proportion to the density of states, which in doped crystals missed measurements by more, nearly always falling short, and sometimes had the wrong sign.", "The highest power factor is sought among the dopings of 10¹⁷ to 10²¹ per cm³ that give the coefficient the carriers' own sign, and leave the Fermi level within 0.5 eV of the gap.", "Doping only moves the Fermi level in the static crystal's bands, which is crude at 10²¹ per cm³. Phonon drag and polarons are left out, and whether the crystal can be so doped or so heated isn't calculated.", "The remaining notes are on the crystal's structure and ground state.", "The gap in r²SCAN is typically 20 to 30% too narrow, by our tests."], "caution": "Some of these results are doubtful; see the notes after them.", "structure": {"cell": {"a": 4.876, "c": 13.212}, "sites": [["Ga", "6c", 0, 0, 0.1043], ["Al", "6c", 0, 0, 0.3971], ["O", "9d", 0.3165, 0, 0], ["O", "9e", 0.7055, 0, 0.5]], "relaxed_in": "r²SCAN", "starting_structure": "an ordered model of a disordered alloy, made by putting other elements into a structure from the Materials Project or the Crystallography Open Database and relaxing it with the learned potential PET-OMat"}, "values": {"net_doping_per_cm3": [1e+18, 1e+19, 1e+20, 1e+21], "seebeck_coefficient_microvolt_per_K": {"300 K": [-353, -168, -48, null], "600 K": [-443, -250, -91, null], "900 K": [-497, -301, -127, null]}, "seebeck_coefficient_with_scattering_by_density_of_states_microvolt_per_K": {"300 K": [-304, -128, -29, null], "600 K": [-394, -204, -59, null], "900 K": [-446, -252, -87, null]}, "seebeck_coefficient_by_axis_microvolt_per_K": {"a": {"300 K": [-353, -168, -48, null], "600 K": [-443, -250, -91, null], "900 K": [-497, -301, -127, null]}, "c": {"300 K": [-353, -168, -48, null], "600 K": [-443, -249, -91, null], "900 K": [-496, -301, -126, null]}}, "conductivity_over_relaxation_time_1e18_per_ohm_m_s": {"300 K": [0.083, 0.82, 7.7, null], "600 K": [0.08, 0.8, 7.6, null], "900 K": [0.078, 0.78, 7.5, null]}, "conductivity_over_relaxation_time_by_axis_1e18_per_ohm_m_s": {"a": {"300 K": [0.085, 0.85, 7.9, null], "600 K": [0.083, 0.83, 7.8, null], "900 K": [0.081, 0.8, 7.7, null]}, "c": {"300 K": [0.078, 0.77, 7.2, null], "600 K": [0.075, 0.75, 7.1, null], "900 K": [0.073, 0.73, 6.9, null]}}, "fermi_level_above_the_conduction_band_bottom_eV": {"300 K": [-0.04, 0.04, 0.22, null], "600 K": [-0.14, 0.0, 0.21, null], "900 K": [-0.25, -0.07, 0.19, null]}, "conductivity_mass_in_electron_masses": {"300 K": [0.34, 0.34, 0.37, null], "600 K": [0.35, 0.35, 0.37, null], "900 K": [0.36, 0.36, 0.38, null]}, "seebeck_mass_in_electron_masses": {"300 K": [0.33, 0.34, 0.35, null], "600 K": [0.34, 0.34, 0.35, null], "900 K": [0.34, 0.34, 0.35, null]}, "highest_power_factor_over_relaxation_time_1e10_W_per_m_K2_s": {"300 K": 2.4, "600 K": 6.7, "900 K": 12}, "doping_at_that_power_factor_per_cm3": {"300 K": 2e+19, "600 K": 5e+19, "900 K": 9e+19}, "seebeck_coefficient_at_that_power_factor_microvolt_per_K": {"300 K": -131, "600 K": -131, "900 K": -134}, "gap_of_these_bands_eV": 6.02}, "ground_state": {"method": "r²SCAN", "program": "dft", "energy_above_hull_meV_per_atom": 20, "magnetic_order": "none"}, "notes_on_the_results": {"notes": ["The bands are r²SCAN's, corrected by a fit to HSE06's own levels at 58 k-points. Near the edges the fit misses a point that is left out of it by about 4 meV, on average.", "The bands have a gap of 6.02 eV, against a gap of 4.96 eV in r²SCAN with spin–orbit coupling.", "Within 0.3 eV of their bottom, the conduction bands have minima at Γ (one valley).", "A null Seebeck coefficient at one doping is where the Fermi level would lie over 0.5 eV beyond the gap, which wasn't calculated."], "on_the_method": {"known_error": "In our only tests with gaps over 1 eV in r²SCAN, on three oxides and TiCoSb, whose gaps reach 2.2 eV, it fell short of all 14 measured coefficients, typically by a third."}}, "run_times": {"this_property": ["r²SCAN+SOC single point with band energies, 2 runs (10 atoms, 100 k-points): 9 s (bands at 49 k-points) and 17 s (bands at 140 k-points) on 16 vCPUs (AMD EPYC).", "r²SCAN+SOC single point with band energies, 2 runs (10 atoms, 100 k-points): 11 s (bands at 18 k-points) and 11 s (bands at 13 k-points) on 4 vCPUs (AMD EPYC).", "Gaussian-process model of a hybrid's correction to the bands, 3 runs: 1 to 3 s each on 4 vCPUs (AMD EPYC), summing to 7 s.", "HSE06+SOC single point with band energies, 2 runs (10 atoms, 4×4×4 k-mesh, light settings): 73 s (bands at 20 k-points) and 88 s (bands at 25 k-points) on 16 vCPUs (AMD EPYC).", "BoltzTraP2, band interpolation and Boltzmann transport (10 atoms, 16 bands, 175 irreducible k-points): 13 s on 4 vCPUs (AMD EPYC).", "BoltzTraP2, band interpolation and search for valleys (10 atoms, 16 bands, 175 irreducible k-points): 5 s on 4 vCPUs (AMD EPYC).", "Together these used 53 vCPU-minutes."]}}